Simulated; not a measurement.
{"property": "core-level binding energies and their shifts (XPS)", "surface": "hydroxylated monoclinic HfO₂(001), with 7.6 bridging OH per nm²", "species": "NF3 (nitrogen trifluoride), adsorbed whole. Its N is bonded to 1 Hf of the surface. It accepts 1 hydrogen bond.", "structure_from": "r²SCAN+rVV10 in our DFT code relaxed it, after a search with a learned potential. It's the lowest structure found in which the adsorbate stays whole, but the search also met a lower product of a reaction. In that functional it lies at -0.41 eV from the clean slab and the free adsorbate.", "series": ["Core levels after adsorption of fluorinating gases on hydroxylated monoclinic HfO₂(001), with 7.6 bridging OH per nm², changing the gas", "Core levels after adsorption of the compounds MF3 on hydroxylated monoclinic HfO₂(001), with 7.6 bridging OH per nm², changing the central atom M", "Core levels after adsorption of NF3 on hydroxylated HfO₂, changing its form and face", "Core levels after adsorption of NF3 on monoclinic HfO₂(001), changing how the surface is ended"], "slab": "The slab was cut from the bulk crystal, with 4 trilayers, of which the lowest is held. Water was split on it, at places that were sought with the learned potential PET-MAD and ranked in r²SCAN+rVV10. Its back has the same ending, which is held too. Here its cell has 16 H, 72 O, 32 Hf, N and 3 F in all, on 1.06 nm², which makes 0.95 of the added species per nm².", "definition": "A binding energy is the energy that takes one electron out of that atom's core shell, with the other electrons relaxed and the nuclei held, as in the main line of an X-ray photoelectron spectrum (XPS). It counts from the clean face's vacuum level, with the substrate's own lines held where they are on the clean face, as spectra are aligned in practice. A measured spectrum counts from the sample's Fermi level, and so lies several eV lower, so it's the distances between the lines here, the substrate's included, that compare with one. A shift is this line less the other, so that a positive one is a higher binding energy. Its initial-state part is the change in the depth of the shell's Kohn–Sham level without a hole, and its final-state part is the rest, which is negative where the hole is better screened. Satellites, multiplets and vibrations are left out.", "method": "Plane-wave PAW DFT in VASP 6.6.1, in r²SCAN, HSE06 and PBEsol, all on that one structure, with a cutoff of 450 eV, real-space projectors, Gaussian smearing of 0.05 eV, the Γ point, and the Coulomb kernel cut off across the vacuum. The PAW files are H, O, Hf_sv_GW, N_GW and F. Each energy is the difference of two self-consistent total energies, with and without the hole (ΔSCF). The hole is spherical and has no spin, and the rest of the core is frozen. The runs have no spin. The electron leaves the slab. Our own classical correction turns the thin slab, with a hole in every cell, into a thick solid with one hole. It treats the hole as a charge in a layered dielectric (after Komsa and Pasquarello, Phys. Rev. Lett. 110, 095505, 2013), whose permittivity is the slab's own answer to a field in r²SCAN. With a hole the bands' fillings are held, with few or no empty bands, so VASP's warnings of too few bands and of their order are expected. The energy is minimised until a step gains under 3 meV, or for at most 16 steps (twice, if those still gain over 30), in PBEsol from the ground state's orbitals, and then in each other functional from the last one's. That aims at the state which grows out of the ground state, though where the hole pulls an empty level down, electrons can drift into it. Charges are Bader's, from critic2, and count the hole's own. They're only a rough guide to a shift, since a hole makes its atom's basin swell, and the border between two atoms of one element moves easily. So a species' gain of Bader electrons overstates what the hole draws from the slab, most of all where its atom is bonded to the surface. A bond here is a distance within about 0.4 Å of the sum of two covalent radii.", "scale": "The calculation gives only differences, so each functional is made to match one measured line of each element, which no shift depends on: N 1s at 405.52 eV in NH3 gas (as given by Jana and Herbert, 2023); F 1s at 694.31 eV in HF gas (as given by Beach, 1985); Hf 4f7/2 at 14.2 eV from the Fermi level in hafnium (as given by the X-Ray Data Booklet), with HSE06 made to match r²SCAN on HfCl4 gas instead; O 1s at 539.9 eV in H2O gas (as given by Ozaki et al., 2016). ", "known_errors": "Our lab check was on OH, water and small molecules on oxides, half of them on TiO₂. r²SCAN missed 14 measured shifts between two lines of one element in one sample by 0.30 eV on average, or 11% of their mean size (HSE06 by 0.31 eV and PBEsol by 0.29 eV), and by 1.1 at most, and had the right sign in 14 of the 14 of 0.2 eV or more. It missed 4 distances between lines of unlike elements by 0.34 eV on average, or 0.16% (HSE06 by 0.26 eV and PBEsol by 0.53 eV), and by 0.5 at most. That met our own marks. It had no case like this one, with such a species on this sort of substrate, so these values' errors may be larger. A transition metal's own line in a compound is less sure: r²SCAN missed 6 measured shifts of Ti, Cr, Fe and Co between gases by 0.45 eV on average, or 18% (HSE06 by 0.30 eV). The scale of Hf is set in a metallic crystal, and carries over to other materials less well. On such scales r²SCAN's binding energies of gases were off from measurements by -0.1 to +0.1 eV for Sn, -1.2 to -0.3 eV for Ti, -1.1 to -0.3 eV for Cr, +0.3 to +0.4 eV for Fe and +0.2 to +0.9 eV for Co (at most 0.3%), and no other element was tested. A distance between such a line and another element's has that error too, and shifts between like compounds should be surer. On the molecules by which we chose the PAW files, r²SCAN's shifts differed on average from those of all-electron PySCF, whose whole core relaxes, by 0.04 eV for N (1%; 8 molecules; 0.02 eV in the final-state part alone), 0.03 eV for F (3%; 8 molecules; 0.01 eV in the final-state part alone), 0.04 eV for Hf (2%; 3 molecules; 0.25 eV in the final-state part alone) and 0.03 eV for O (2%; 8 molecules; 0.05 eV in the final-state part alone). In tests on a few insulators and semiconductors, a line moved by 0.03 eV on average and 0.16 at most with the holes twice as far apart, at the same coverage (21 holes, in PBEsol); by 0.03 eV on average and 0.10 at most with a thicker slab (9 holes, in PBEsol); by 0.01 eV on average and 0.08 at most with a finer k-mesh (15 holes, in PBEsol); by 0.03 eV on average and 0.13 at most with a cutoff of 600 eV and exact projectors (9 holes, in r²SCAN). Between our thin slabs of one compound, the distance of the substrate's own lines from each other varies by up to about 0.4 eV (0.7 in SrTiO₃). No shift of a surface species from a free molecule was checked against measurements, and such a one also has the error of the face's vacuum level. The lines are for this coverage, and include the field of the species in the other cells. In three PBEsol tests outside metals, a quarter of the coverage moved a line by 0.14 to 0.37 eV, or 14 to 27% of the species' change to the vacuum level. A line also depends on its structure: bonds 0.02 Å shorter moved one molecule's Hf 4f by 0.22 eV.", "substrate": {"about": "Its own lines are of a hole on one atom near the clean slab's middle, which is only 5 Å under its outermost atoms, moved by their initial-state shifts to the mean of that element's atoms there.", "binding_energy_eV": {"Hf 4f7/2": {"r²SCAN": 21.39, "HSE06": 21.39, "PBEsol": 21.0}, "O 1s": {"r²SCAN": 535.3, "HSE06": 535.31, "PBEsol": 535.4}}, "standard_deviation_of_those_atoms'_levels_in_r²SCAN_eV": {"Hf": 0.03, "O": 0.16}, "electronic_permittivity_in_the_slab's_middle_in_r²SCAN": 4.3, "change_of_the_vacuum_level_from_the_clean_face's_in_r²SCAN_eV": -0.14}, "lines": [{"line": "N 1s", "atom": "N1", "which_is": "N in NF3, bonded to 3 F, and to Hf of the surface", "atoms_like_it_with_itself": 1, "bond_lengths_ang": {"F": [1.36, 1.37, 1.39], "surface Hf": [2.81]}, "height_over_the_clean_face's_outermost_heavy_atom_ang": 1.4, "binding_energy_eV": {"r²SCAN": null, "HSE06": null, "PBEsol": null}}, {"line": "F 1s", "atom": "F2", "which_is": "F in NF3, bonded to N", "atoms_like_it_with_itself": 3, "bond_lengths_ang": {"N": [1.37]}, "height_over_the_clean_face's_outermost_heavy_atom_ang": 2.1, "doubt": "Its energy was slow to settle, probably as electrons drifted into a level that the hole pulls down. So every functional's value may include some or all of that transfer, and a measured line may be split, or lie higher. ", "binding_energy_eV": {"r²SCAN": 693.58, "HSE06": 693.82, "PBEsol": 693.51}, "shifts": [{"from": "free NF3's F bonded to N", "eV": {"r²SCAN": -1.21, "HSE06": -1.03, "PBEsol": -1.26}, "initial-state_part_in_r²SCAN_eV": 0.62, "final-state_part_in_r²SCAN_eV": -1.83}], "in_r²SCAN": {"bader_charge_without_and_with_the_hole_e": [-0.28, 0.21], "species'_gain_of_bader_electrons_with_the_hole": 0.29, "range_of_the_like_atoms'_initial-state_shifts_from_this_one_eV": [-0.03, 0.05], "correction_for_the_hole's_images_already_included_eV": 3.36}}, {"line": "Hf 4f7/2", "atom": "Hf3", "which_is": "surface Hf bonded to 6 O, and to N of the species", "atoms_like_it_with_itself": 1, "bond_lengths_ang": {"O": [1.97, 2.05, 2.07, 2.13, 2.16, 2.21], "species N": [2.81]}, "height_over_the_clean_face's_outermost_heavy_atom_ang": -1.2, "binding_energy_eV": {"r²SCAN": 21.42, "HSE06": 21.42, "PBEsol": 21.04}, "shifts": [{"from": "the substrate's own line", "eV": {"r²SCAN": 0.02, "HSE06": 0.04, "PBEsol": 0.04}, "initial-state_part_in_r²SCAN_eV": -0.2, "final-state_part_in_r²SCAN_eV": 0.22}], "in_r²SCAN": {"bader_charge_without_and_with_the_hole_e": [2.61, 2.76], "correction_for_the_hole's_images_already_included_eV": 2.92}}], "agreement_of_the_functionals": {"shifts_whose_sign_they_agree_on": 1, "shifts_whose_sign_they_disagree_on": 0, "other_shifts_within_0.1_eV_of_zero_in_one_or_more": 1, "their_mean_span": "0.12 eV, or 20% of the shifts' mean size"}, "clean_face's_top_atoms'_binding_energies_in_r²SCAN_eV": ["Hf bonded to 6 O, 1.2 Å deep: 21.38", "Hf bonded to 7 O, 1.5 Å deep: 21.54"], "structure": {"about": "In Å, with z along the outward normal. The atoms with lines are numbered, and the rest of the species and the slab's nearest atoms follow.", "cell_ang": [[10.179, 0.0, 0.0], [0.0, 10.368, 0.0], [0.0, 0.0, 24.0]], "atoms": ["N1 0.00 0.00 0.00", "F2 1.04 -0.65 0.61", "Hf3 -0.81 -0.61 -2.62", "F 0.36 1.34 0.16", "F -1.00 -0.14 0.91", "O -2.21 0.45 -1.73", "O 0.44 0.94 -3.15", "O -1.37 -2.06 -3.99", "H -1.07 2.41 -0.98", "O -1.62 -2.16 -1.42", "O 1.04 -1.63 -2.18", "O -1.84 0.45 -4.26", "H 1.66 -1.03 -1.72", "H -1.10 -2.85 -1.00", "H -3.45 -0.97 -1.69", "O -1.64 3.02 -1.46", "O 2.92 0.45 -1.72", "O 1.02 3.57 -2.10", "Hf -2.88 1.93 -2.90", "Hf -2.87 -3.25 -2.89", "Hf -0.27 1.57 -5.17", "O -4.07 -1.61 -2.11", "Hf -2.49 -1.07 -5.61", "O 3.46 -2.18 -1.45"]}, "run_times": ["the ground state of a slab in VASP, in PBEsol and then r²SCAN and then HSE06, with its answer to a field (124 atoms): 2,509 s on 16 vCPUs (AMD EPYC).", "a core hole of a slab in VASP, in PBEsol and then r²SCAN and then HSE06, 3 runs (124 atoms): 1,740 to 2,100 s each on 16 vCPUs (AMD EPYC)."]}